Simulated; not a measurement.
{"formula": "Ca4Nb2O9", "space_group": "P2_1/c", "property": "point defect", "of": {"defect": "interstitial Nb"}, "method": {"name": "HSE06 supercell at one k-point, with the atoms held where r²SCAN left them after a search in PBEsol, and corrected for its size", "program": "VASP 6.6.1, with our DFT code for the band gap and the permittivities, and pydefect 0.10.1 for the correction", "known_error": "This sort of defect wasn't checked systematically, but donors' levels deeper than 0.1 eV were 0.3 eV from measured ones on average, and anion vacancies' 0.5 eV."}, "notes": ["Charges from +5 to +1 were calculated, in a supercell of 120 atoms whose images lie 11.0 Å apart. There, at one mean-value k-point, away from Γ, VASP relaxed 13 defect structures with PBEsol, and then, with r²SCAN, the best at each charge that the defect held. A relaxation stops, often at its first step in the second functional, once it is predicted to gain under 4 meV more in the first or 8 meV in the second, and that gain is counted. One that runs out of steps may have up to 50 meV left. The size correction (after Kumagai and Oba) uses a static permittivity of 21 to 51 by axis.", "Each charge's spin was chosen in PBEsol, at a k-point that splits degenerate levels, so a higher one may be the true one. Only its likeliest places were calculated, so a lower one may have been missed. Only the nearest neighbours are listed, so longer bonds may be left out.", "The remaining notes are on the crystal's structure and ground state.", "In a wide-gap oxide of Ti, V, Nb, Ta, Mo or W, the gap in r²SCAN is typically 0 to 15% below the measured edge of absorption, by our tests."], "caution": "Some of these results are doubtful; see the notes after them.", "structure": {"cell": {"a": 9.82, "b": 5.522, "c": 17.049, "beta": 123.98}, "sites": [["Ca", "2a", 0, 0, 0], ["Ca", "2d", 0.5, 0, 0.5], ["Ca", "4e", 0.0449, 0.0204, 0.3917], ["Ca", "4e", 0.2865, 0.5022, 0.7705], ["Ca", "4e", 0.3776, 0.0165, 0.0738], ["Nb", "4e", 0.1768, 0.5103, 0.3371], ["Nb", "4e", 0.3301, 0.5082, 0.1621], ["O", "4e", 0.0474, 0.7005, 0.7502], ["O", "4e", 0.1244, 0.616, 0.4246], ["O", "4e", 0.1714, 0.1699, 0.5515], ["O", "4e", 0.1995, 0.7019, 0.6291], ["O", "4e", 0.2232, 0.0926, 0.7342], ["O", "4e", 0.2636, 0.2096, 0.4026], ["O", "4e", 0.3798, 0.6778, 0.3989], ["O", "4e", 0.4435, 0.6183, 0.1066], ["O", "4e", 0.479, 0.2133, 0.2175]], "relaxed_in": "r²SCAN", "starting_structure": "a calculated one from the Materials Project"}, "values": {"host_band_gap_eV": 4.95, "stable_charges": null, "transition_levels": [{"charges": "+5/+4", "above_valence_band_eV": 3.46, "below_conduction_band_eV": 1.49}, {"charges": "+4/+3", "above_valence_band_eV": 3.46, "below_conduction_band_eV": 1.49}, {"charges": "+3/+1", "above_valence_band_eV": 4.13, "below_conduction_band_eV": 0.81}, {"charges": "+1/0", "above_valence_band_eV": null, "below_conduction_band_eV": null}]}, "ground_state": {"method": "r²SCAN", "program": "our DFT code", "energy_above_hull_meV_per_atom": 0, "magnetic_order": "none"}, "notes_on_the_results": {"notes": ["VASP then ran HSE06 on five of the defect's structures and on the perfect cell, with the atoms held. Those are the states that were stable in r²SCAN or might become so, and the hybrid hasn't tested any other charge. The valence-band top is the perfect cell's highest level, moved by r²SCAN's step from its k-point to the true top, and the gap of 4.9 eV is HSE06's by our DFT code.", "The study in r²SCAN has these doubts. No charge more negative than +1 was calculated. The defect may rearrange again to take more carriers, so which of those are stable isn't known. The hybrid ran only on its structures, so a level beside a charge of 0 isn't settled here either.", "As the Fermi level rises through the gap, the defect's charge seems to go from +5 to +4, then +3, then +1, then 0. (+5/+4) lies 3.46 eV above the valence-band top and 1.49 eV below the conduction-band bottom. (+4/+3) lies 3.46 eV above the valence-band top and 1.49 eV below the conduction-band bottom. (+3/+1) lies 4.13 eV above the valence-band top and 0.81 eV below the conduction-band bottom. It takes more than one electron at once, but there the charge +2 lies 0.00 eV higher, so near that a negative U isn't shown. (+1/0) isn't settled: at a charge of 0, its electron might trap itself in so polar a crystal, and no distortion that would trap it was calculated. It isn't known whether the defect can turn negative.", "Counting from the valence-band top, the study from r²SCAN's energies, in the same gap, has (+5/+4) at 3.45 eV; (+4/+3) at 3.47 eV; (+3/+1) at 4.07 eV; (+1/0) not settled. Not all of that study's levels are settled.", "At a charge of +3, it has 5 O at 1.90 to 2.31 Å, and one Ca atom has moved 1.1 Å away from it. At a charge of +4, with one unpaired electron and 66% of the atoms' spin on one Nb, it has 5 O at 1.88 to 2.21 Å, and one Ca atom has moved 1.1 Å away from it. At a charge of +1, it has 5 O at 1.99 to 2.30 Å, and one Ca atom has moved 0.9 Å away from it. At a charge of +5, it has 5 O at 1.85 to 2.15 Å, and one Ca atom has moved 1.2 Å away from it.", "At a charge of +5, HSE06 leaves a force of 0.7 eV/Å, net of any in the perfect cell, on an atom, so that state might gain up to some tenths of an eV by relaxing.", "Where Nb has a partly filled d or f shell, its levels are less sure, since its structures and spins are r²SCAN's, and a hybrid too can misplace such a shell. At a charge of +5 the correction for the cell's size is 1.4 eV. It takes the charge as a point, and hasn't been tested here at so high a charge, so what rests on that state is less sure than usual.", "The charge +4 is stable by only 0.01 eV, which is within this method's error, so it may not be stable at all. In such a compound of Nb, HSE06's gap may be too wide as well as too narrow, and the levels' depths err with it."]}, "run_times": {"this_property": ["Our DFT code, r²SCAN single point (60 atoms, 16 k-points): 16 s on 16 vCPUs (AMD EPYC).", "Our DFT code, HSE06 single point with band energies (60 atoms, 8 k-points, bands at 4 k-points): 5.8 min on 32 vCPUs (AMD EPYC).", "Our DFT code, r²SCAN single point with band energies (60 atoms, 30 k-points, bands at 4 k-points): 19 s on 16 vCPUs (AMD EPYC).", "Our DFT code, r²SCAN DFPT Γ-point phonons, permittivity and Born charges with their ground state (60 atoms, 16 k-points, further k-points of its own for the field's response): 6.7 min on 16 vCPUs (AMD EPYC).", "pydefect, finite-size charge corrections, 23 runs: 2 to 4 s each on 4 vCPUs, summing to 70 s.", "Its runs, timed or not, include those on the perfect crystal, and the semilocal search for the defect's structures."]}}